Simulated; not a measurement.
{"formula": "RbAl(SO4)2", "space_group": "P-3m1", "property": "elastic stiffness", "method": {"name": "r²SCAN, from the stresses under small strains with the atoms relaxed, at 0 K", "program": "dft", "known_error": "In our tests of r²SCAN on semiconductors and insulators without moments, the bulk modulus was typically 6% from the measured one (167 crystals), and the shear modulus 4%, mostly too high (57)."}, "notes": ["The remaining notes are on the crystal's structure and ground state.", "The gap in r²SCAN is typically 20 to 30% too narrow, by our tests."], "caution": "Some of these results are doubtful; see the notes after them.", "values": {"bulk_modulus_GPa": null, "shear_modulus_GPa": null, "young_modulus_GPa": null, "poisson_ratio": null, "elastically_stable": null, "elastic_constants_GPa": null, "density_g_per_cm3": 2.93}, "structure": {"cell": {"a": 4.993, "c": 7.994}, "sites": [["Rb", "1a", 0, 0, 0], ["Al", "1b", 0, 0, 0.5], ["S", "2d", "1/3", "2/3", 0.297], ["O", "2d", "1/3", "2/3", 0.1159], ["O", "6i", 0.1727, 0.8273, 0.359]], "relaxed_in": "r²SCAN", "starting_structure": "a calculated one from the Materials Cloud three-dimensional crystals database, as copied in the data set Massive Atomic Diversity"}, "ground_state": {"method": "r²SCAN", "program": "dft", "energy_above_hull_meV_per_atom": 35, "magnetic_order": "none"}, "notes_on_the_results": {"notes": ["A strain of about 1% moves atoms by up to 0.56 Å, and that cell ends about 14 meV per atom below the relaxed crystal. So the crystal is unstable, or only a small barrier keeps it from a lower structure, and there are no reliable elastic constants. Atoms of the site O2, counting that element's sites in the structure's order, move furthest, one of them roughly along [01−1], under the strain ε₃ = −1%, ε₄ = −0.8%, ε₅ = +1.3% (x along a and y in the plane of a and b).", "A linear fit to the stresses all the same gives, in GPa, C₁₁ = 177, C₁₂ = 59.3, C₁₃ = −26.4, C₃₃ = 31.9, C₄₄ = −28.2, C₁₄ = −25.6 (atoms relaxed under strains of about 1%, x along a and y in the plane of a and b). By those the crystal would be mechanically unstable. These numbers may be far off, and don't count as results.", "That fit includes the lower structure's stress, so its numbers aren't this crystal's.", "The remaining notes are on the crystal's structure and ground state.", "The crystal lies 35 meV per atom above another structure of this formula, one from OQMD in space group P-3."]}, "run_times": {"this_property": ["r²SCAN relaxation in a fixed cell for the elastic constants, 4 runs (12 atoms, 144 k-points): from 11 s (5 steps) to 22 s (11 steps) on 16 vCPUs (AMD EPYC), summing to 65 s."]}}